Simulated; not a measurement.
{"formula": "Ag2ZnAlF7", "space_group": "Imma", "property": "Seebeck coefficient against doping and temperature", "of": {"carriers": "electrons"}, "method": {"name": "Boltzmann equation at a constant relaxation time, on HSE06's bands with spin–orbit coupling, as our own script fitted them to its levels and r²SCAN's", "program": "The DFT code and BoltzTraP2 26.3.1"}, "notes": ["BoltzTraP2 interpolated the bands from 89 k-points that symmetry leaves distinct, and misses further points near the edges by about 1 meV.", "Each mass is that of one parabolic band with as many electrons and the same conductivity or Seebeck coefficient.", "The values without an axis are for grains of all orientations side by side.", "While one sign of carrier conducts, the coefficient depends on how the relaxation time changes with energy, and not on its length. The second set of values has scattering in proportion to the density of states, which in doped crystals missed measurements by more, nearly always falling short, and sometimes had the wrong sign.", "The highest power factor is sought among the dopings of 10¹⁷ to 10²¹ per cm³ that give the coefficient the carriers' own sign, and leave the Fermi level within 0.5 eV of the gap.", "Doping only moves the Fermi level in the static crystal's bands, which is crude at 10²¹ per cm³. Phonon drag and polarons are left out, and whether the crystal can be so doped or so heated isn't calculated.", "The remaining notes are on the crystal's structure and ground state.", "r²SCAN puts Cu's and Ag's filled d levels too high, so such a compound's gap is typically 1 to 2 eV too narrow, and can close."], "caution": "Some of these results are doubtful; see the notes after them.", "structure": {"cell": {"a": 7.204, "b": 10.119, "c": 7.611}, "sites": [["Ag", "4a", 0, 0, 0], ["Ag", "4c", 0.25, 0.25, 0.25], ["Zn", "4d", 0.25, 0.25, 0.75], ["Al", "4b", 0, 0, 0.5], ["F", "4e", 0, 0.25, 0.8639], ["F", "8h", 0, 0.0868, 0.2893], ["F", "16j", 0.1801, 0.1105, 0.5718]], "relaxed_in": "r²SCAN", "starting_structure": "a calculated one from the Materials Cloud three-dimensional crystals database, as copied in the data set Massive Atomic Diversity"}, "values": {"net_doping_per_cm3": [1e+18, 1e+19, 1e+20, 1e+21], "seebeck_coefficient_microvolt_per_K": {"300 K": [-415, -224, -74, null], "600 K": [-505, -309, -132, null], "900 K": [-558, -361, -175, null]}, "seebeck_coefficient_with_scattering_by_density_of_states_microvolt_per_K": {"300 K": [-366, -180, -50, null], "600 K": [-457, -263, -96, null], "900 K": [-510, -313, -133, null]}, "seebeck_coefficient_by_axis_microvolt_per_K": {"a": {"300 K": [-415, -224, -74, null], "600 K": [-506, -310, -133, null], "900 K": [-559, -362, -176, null]}, "b": {"300 K": [-415, -224, -74, null], "600 K": [-505, -309, -132, null], "900 K": [-558, -361, -175, null]}, "c": {"300 K": [-415, -223, -74, null], "600 K": [-505, -309, -132, null], "900 K": [-558, -360, -174, null]}}, "conductivity_over_relaxation_time_1e18_per_ohm_m_s": {"300 K": [0.051, 0.51, 5.0, null], "600 K": [0.05, 0.5, 4.9, null], "900 K": [0.049, 0.49, 4.8, null]}, "conductivity_over_relaxation_time_by_axis_1e18_per_ohm_m_s": {"a": {"300 K": [0.052, 0.52, 5.1, null], "600 K": [0.051, 0.51, 5.0, null], "900 K": [0.05, 0.5, 5.0, null]}, "b": {"300 K": [0.05, 0.5, 4.9, null], "600 K": [0.049, 0.49, 4.8, null], "900 K": [0.048, 0.48, 4.7, null]}, "c": {"300 K": [0.05, 0.5, 4.9, null], "600 K": [0.049, 0.49, 4.8, null], "900 K": [0.048, 0.48, 4.7, null]}}, "fermi_level_above_the_conduction_band_bottom_eV": {"300 K": [-0.06, 0.01, 0.14, null], "600 K": [-0.17, -0.05, 0.12, null], "900 K": [-0.31, -0.13, 0.1, null]}, "conductivity_mass_in_electron_masses": {"300 K": [0.55, 0.55, 0.57, null], "600 K": [0.56, 0.56, 0.58, null], "900 K": [0.58, 0.58, 0.59, null]}, "seebeck_mass_in_electron_masses": {"300 K": [0.54, 0.55, 0.55, null], "600 K": [0.55, 0.55, 0.55, null], "900 K": [0.55, 0.55, 0.55, null]}, "highest_power_factor_over_relaxation_time_1e10_W_per_m_K2_s": {"300 K": 3.1, "600 K": 8.6, "900 K": 15}, "doping_at_that_power_factor_per_cm3": {"300 K": 4e+19, "600 K": 1e+20, "900 K": 2e+20}, "seebeck_coefficient_at_that_power_factor_microvolt_per_K": {"300 K": -129, "600 K": -132, "900 K": -135}, "gap_of_these_bands_eV": 3.8}, "ground_state": {"method": "r²SCAN", "program": "dft", "energy_above_hull_meV_per_atom": 1, "magnetic_order": "none"}, "notes_on_the_results": {"notes": ["The bands are r²SCAN's, corrected by a fit to HSE06's own levels at 36 k-points. Near the edges the fit misses a point that is left out of it by about 1 meV, on average.", "The bands have a gap of 3.80 eV, against a gap of 2.20 eV in r²SCAN with spin–orbit coupling.", "Within 0.3 eV of their bottom, the conduction bands have minima at Γ (one valley).", "A null Seebeck coefficient at one doping is where the Fermi level would lie over 0.5 eV beyond the gap, which wasn't calculated."], "on_the_method": {"known_error": "In our only tests with gaps over 1 eV in r²SCAN, on three oxides and TiCoSb, whose gaps reach 2.2 eV, it fell short of all 14 measured coefficients, typically by a third."}}, "run_times": {"this_property": ["r²SCAN+SOC single point with band energies, 5 runs (22 atoms, 45 k-points): from 17 s (bands at 4 k-points) to 44 s (bands at 71 k-points) on 16 vCPUs (AMD EPYC), summing to 2.2 min.", "Gaussian-process model of a hybrid's correction to the bands, 3 runs: 1 s each on 4 vCPUs (AMD EPYC), summing to 3 s.", "HSE06+SOC single point with band energies, 4 runs (22 atoms, 16 k-points, light settings): from 93 s to 2.4 min (both of those: bands at 6 k-points) on 32 vCPUs (AMD EPYC), summing to 7.7 min.", "BoltzTraP2, band interpolation and Boltzmann transport (22 atoms, 17 bands, 89 irreducible k-points): 6 s on 4 vCPUs (AMD EPYC).", "BoltzTraP2, band interpolation and search for valleys (22 atoms, 17 bands, 89 irreducible k-points): 2 s on 4 vCPUs (AMD EPYC).", "Together these used 4.7 vCPU-hours."]}}